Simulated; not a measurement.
{"material": "AlN with Zr on 6.25% of the cation sites and compensating vacancies on 2.08% of the cation sites, stress-free", "series": ["AlN with 3 X on cation sites and 1 cation vacancy, in a cell of 48 formula units, stress-free: the element X changes", "Wurtzites with 3 Zr on cation sites and 1 cation vacancy, in a cell of 48 formula units, stress-free: the host changes", "AlN with 3n Zr on cation sites and n cation vacancies, in a cell of 48 formula units, stress-free: the number n changes"], "method": "Plane-wave PAW DFT in our DFT code, with static nuclei, in a neutral periodic cell of 48 formula units, Al44Zr3N48. Structures were searched with the learned potential PET-MAD, which also proposed the steps, and relaxed on r²SCAN+rVV10's forces at the k-point (¼, ¼, ¼). Values in r²SCAN, PBEsol and LDA are each relaxed again in that functional, on its own lattice, and HSE06's are single points on the r²SCAN+rVV10 structures. Energies, gaps and charges are taken on four k-points that include Γ, after a search for lower electronic states, which also tries spin in the main method, and in the others if the gap is narrow. A gap is between the last filled and the first empty level there, a defect's included. The smooth cutoff is centred at 570 eV, or 510 eV in HSE06. The cell's size and c/a are free, and it keeps its hexagonal or cubic shape. The cations are in one fixed quasi-random arrangement. Coordinations are Hoppe's effective ones, with their weighted bond lengths. PET-MAD tried each compensating vacancy or guest anion on each site in turn, separately in each stress-free phase. The layered structure is the wurtzite's own cell, relaxed with each column's mean buckling held at zero, so it needn't be a minimum. Rock salt and zinc blende have a quasi-random arrangement of their own. Two cells' levels are lined up by the mean electrostatic potential at their N atoms. There is no vibrational, surface or interface energy.", "known_errors": ["The checks against measurements give mean differences, for r²SCAN+rVV10 unless another method is named. Our marks were set beforehand. A value's is in brackets, and changes between compositions or stresses have to be within 50% of their size, with 80% going the right way.", "The lattice constant a, against AlScN and GaScN films: 0.8% off on 13 values (mark 1%); the changes are 31% off; 9 of 9 go the right way. This met our marks.", "The ratio c/a, against AlScN, AlBN, GaScN and ZnMgO films: 0.9% off on 20 values (mark 1.5%); the changes are 33% off; 12 of 12 go the right way. This met our marks.", "The HSE06 gap, against AlScN, AlBN, AlYN and ZnMgO films: 12% off on 13 values (mark 10%); the changes are 39% off; 7 of 8 go the right way. This missed our marks.", "The dopant's share past which rock salt is lower than wurtzite, against where it first appears in films: 33% off on 4 values (mark 25%). This missed our marks. It's 49% against 35 to 40% in AlScN, 37% against 58% in ZnMgO, and 19% against 30% in AlCrN.", "Other dopants weren't checked, nor the effects of vacancies or strain.", "VASP's r²SCAN+rVV10 differs by 1% on 7 energies (of 339 meV per formula unit on average).", "In undoped crystals, on 33 energies (of 350 meV per formula unit on average), the differences from the RPA are 3% for r²SCAN+rVV10, 5% for r²SCAN, 9% for PBEsol, 6% for LDA and 4% for HSE06.", "A doped cell's stress-free phases are searched twice, the second time harder. So a lower form may remain.", "Another quasi-random arrangement of the dopants changed 36 energies between phases by 5% on average, and 27 meV per formula unit at most."], "energy_over_the_wurtzite_phase_meV_per_formula_unit": {"layered hexagonal (held flat)": {"r²SCAN+rVV10": 156.2, "r²SCAN": 165.8, "PBEsol": 123.0, "LDA": 118.9, "HSE06": 152.7, "methods_agree_on_the_sign": "yes"}, "rock salt": {"r²SCAN+rVV10": 249.1, "r²SCAN": 290.6, "PBEsol": 157.3, "LDA": 143.4, "HSE06": 239.8, "methods_agree_on_the_sign": "yes"}, "zinc blende": {"r²SCAN+rVV10": 61.8, "r²SCAN": 61.7, "PBEsol": 58.1, "LDA": 59.6, "HSE06": 67.1, "methods_agree_on_the_sign": "yes"}}, "lowest_of_these": {"r²SCAN+rVV10": "wurtzite", "r²SCAN": "wurtzite", "PBEsol": "wurtzite", "LDA": "wurtzite", "HSE06": "wurtzite"}, "changes": {"from": "AlN, stress-free", "the layered hexagonal (held flat) phase's energy over the wurtzite phase's, in meV per formula unit": {"r²SCAN+rVV10": -61.2, "r²SCAN": -61.6, "PBEsol": -61.7, "LDA": -62.3, "HSE06": -63.2, "methods_agree_on_the_sign": "yes"}, "the rock salt phase's energy over the wurtzite phase's, in meV per formula unit": {"r²SCAN+rVV10": -51.8, "r²SCAN": -51.6, "PBEsol": -51.4, "LDA": -50.6, "HSE06": -50.6, "methods_agree_on_the_sign": "yes"}, "the zinc blende phase's energy over the wurtzite phase's, in meV per formula unit": {"r²SCAN+rVV10": 13.9, "r²SCAN": 13.4, "PBEsol": 13.6, "LDA": 14.5, "HSE06": 14.8, "methods_agree_on_the_sign": "yes"}, "the wurtzite phase's gap, in eV": {"r²SCAN+rVV10": -2.03, "r²SCAN": -2.03, "PBEsol": -1.68, "LDA": -2.01, "HSE06": -1.92, "methods_agree_on_the_sign": "yes"}, "the wurtzite phase's last filled and first empty levels, in eV": {"HSE06": [1.37, -0.54]}}, "phases": {"wurtzite": {"search": "PET-MAD relaxed 91 starts, of which 91 kept this phase, and r²SCAN+rVV10 refined 14.", "r²SCAN+rVV10": {"a_A": 3.149, "c_A": 4.957, "c_over_a": 1.574, "mean_u": 0.3876, "least_and_most_buckling_of_a_column_A": [0.35, 0.62], "volume_per_cation_site_A3": 21.28, "by_element": {"Al": {"coordination": 4.0, "bond_A": 1.892, "bader_charge_e": 2.5}, "Zr": {"coordination": 3.9, "bond_A": 2.055, "bader_charge_e": 2.31}, "N": {"coordination": 3.9, "bond_A": 1.898, "bader_charge_e": -2.44}}}, "r²SCAN": {"a_A": 3.153, "c_A": 4.965}, "PBEsol": {"a_A": 3.158, "c_A": 4.96}, "LDA": {"a_A": 3.134, "c_A": 4.92}, "gap_eV": {"r²SCAN+rVV10": 2.86, "r²SCAN": 2.87, "PBEsol": 2.43, "LDA": 2.41, "HSE06": 3.71}, "lowest_sites_found": [{"what": "cation vacancy", "bonded_sites": ["N", "N", "N", "N"], "nearest_dopant_A": 3.1}]}, "layered hexagonal (held flat)": {"r²SCAN+rVV10": {"a_A": 3.324, "c_A": 4.181, "c_over_a": 1.258, "mean_u": 0.5, "least_and_most_buckling_of_a_column_A": [0.0, 0.0], "volume_per_cation_site_A3": 20.01, "by_element": {"Al": {"coordination": 4.6, "bond_A": 1.948, "bader_charge_e": 2.52}, "Zr": {"coordination": 4.8, "bond_A": 2.09, "bader_charge_e": 2.34}, "N": {"coordination": 4.5, "bond_A": 1.955, "bader_charge_e": -2.46}}}, "r²SCAN": {"a_A": 3.328, "c_A": 4.187}, "PBEsol": {"a_A": 3.335, "c_A": 4.183}, "LDA": {"a_A": 3.311, "c_A": 4.143}, "gap_eV": {"r²SCAN+rVV10": 3.21, "r²SCAN": 3.22, "PBEsol": 2.77, "LDA": 2.77, "HSE06": 4.03}, "last_filled_and_first_empty_levels'_shifts_from_the_wurtzite_phase_eV": {"HSE06": [-0.11, 0.21]}}, "rock salt": {"search": "PET-MAD relaxed 91 starts, of which 91 kept this phase, and r²SCAN+rVV10 refined 8.", "r²SCAN+rVV10": {"a_A": 4.087, "volume_per_cation_site_A3": 17.06, "by_element": {"Zr": {"coordination": 5.8, "bond_A": 2.13, "bader_charge_e": 2.37}, "Al": {"coordination": 5.9, "bond_A": 2.028, "bader_charge_e": 2.54}, "N": {"coordination": 5.8, "bond_A": 2.034, "bader_charge_e": -2.48}}}, "r²SCAN": {"a_A": 4.091}, "PBEsol": {"a_A": 4.095}, "LDA": {"a_A": 4.061}, "gap_eV": {"r²SCAN+rVV10": 2.57, "r²SCAN": 2.58, "PBEsol": 2.09, "LDA": 2.07, "HSE06": 3.32}, "last_filled_and_first_empty_levels'_shifts_from_the_wurtzite_phase_eV": {"HSE06": [-0.42, -0.81]}, "lowest_sites_found": [{"what": "cation vacancy", "bonded_sites": ["N", "N", "N", "N", "N", "N"], "nearest_dopant_A": 2.9}]}, "zinc blende": {"search": "PET-MAD relaxed 91 starts, of which 90 kept this phase, and r²SCAN+rVV10 refined 8.", "r²SCAN+rVV10": {"a_A": 4.406, "volume_per_cation_site_A3": 21.39, "by_element": {"Al": {"coordination": 4.0, "bond_A": 1.894, "bader_charge_e": 2.49}, "Zr": {"coordination": 3.9, "bond_A": 2.047, "bader_charge_e": 2.28}, "N": {"coordination": 3.9, "bond_A": 1.9, "bader_charge_e": -2.42}}}, "r²SCAN": {"a_A": 4.412}, "PBEsol": {"a_A": 4.416}, "LDA": {"a_A": 4.382}, "gap_eV": {"r²SCAN+rVV10": 2.22, "r²SCAN": 2.23, "PBEsol": 1.72, "LDA": 1.73, "HSE06": 2.91}, "last_filled_and_first_empty_levels'_shifts_from_the_wurtzite_phase_eV": {"HSE06": [-0.14, -0.94]}, "lowest_sites_found": [{"what": "cation vacancy", "bonded_sites": ["N", "N", "N", "N"], "nearest_dopant_A": 3.1}]}}, "r²SCAN+rVV10_structure_of_the_wurtzite_phase": {"cell_A": [[9.447, 0.0, 0.0], [0.0, 10.908, 0.0], [0.0, 0.0, 9.914]], "fractional_positions": {"Al": "0.0009 0.0034 0.0014; 0.1638 0.2540 0.0004; 0.0013 0.1666 0.2508; 0.1640 0.4182 0.2497; 0.9954 0.0005 0.5017; 0.1630 0.2566 0.5028; 0.9992 0.1688 0.7529; 0.1622 0.4196 0.7562; 0.9941 0.4991 0.9998; 0.1656 0.7474 0.0007; 0.0038 0.6649 0.2516; 0.1608 0.9126 0.2449; 0.9988 0.4990 0.5016; 0.1621 0.7452 0.5020; 0.0000 0.6659 0.7497; 0.1620 0.9157 0.7567; 0.3305 0.0010 0.0047; 0.5001 0.2492 0.0042; 0.3294 0.1710 0.2456; 0.4963 0.4101 0.2547; 0.5033 0.2497 0.4989; 0.3303 0.1656 0.7587; 0.3321 0.5004 0.0045; 0.4932 0.7554 0.9932; 0.3286 0.6669 0.2522; 0.5020 0.9167 0.2456; 0.3292 0.5021 0.4983; 0.5066 0.7438 0.5022; 0.3296 0.6710 0.7505; 0.5028 0.9156 0.7547; 0.6682 0.0005 0.9998; 0.8341 0.2528 0.9992; 0.6682 0.1652 0.2492; 0.8369 0.4083 0.2499; 0.6726 0.9989 0.5010; 0.8341 0.2488 0.5016; 0.6701 0.1617 0.7529; 0.8395 0.4178 0.7562; 0.8418 0.7575 0.9937; 0.8371 0.9193 0.2504; 0.6742 0.5022 0.4890; 0.8323 0.7494 0.5010; 0.6734 0.6698 0.7656; 0.8359 0.9178 0.7507", "Zr": "0.3318 0.9993 0.4922; 0.5046 0.4184 0.7490; 0.6679 0.6565 0.2075", "N": "0.0014 0.0023 0.1926; 0.1644 0.2525 0.1924; 0.0024 0.1658 0.4439; 0.1649 0.4191 0.4413; 0.0016 0.0020 0.6925; 0.1679 0.2520 0.6950; 0.0024 0.1655 0.9428; 0.1660 0.4203 0.9464; 0.9980 0.5006 0.1935; 0.1662 0.7476 0.1921; 0.9980 0.6646 0.4432; 0.1519 0.9085 0.4373; 0.0024 0.5015 0.6909; 0.1648 0.7534 0.6923; 0.0018 0.6672 0.9399; 0.1661 0.9154 0.9478; 0.3304 0.0007 0.2029; 0.4989 0.2451 0.1959; 0.3309 0.1803 0.4381; 0.4984 0.4168 0.4542; 0.3309 0.9978 0.7008; 0.4997 0.2333 0.6892; 0.3299 0.1649 0.9488; 0.4791 0.4064 0.9445; 0.3334 0.5005 0.1981; 0.4811 0.7563 0.1856; 0.3334 0.6694 0.4439; 0.5133 0.9094 0.4384; 0.3202 0.5082 0.6887; 0.5015 0.7493 0.6959; 0.3311 0.6669 0.9407; 0.4964 0.9229 0.9445; 0.6682 0.9978 0.1916; 0.8354 0.2438 0.1927; 0.6671 0.1643 0.4417; 0.8390 0.4117 0.4434; 0.6677 0.9969 0.6923; 0.8318 0.2482 0.6917; 0.6660 0.1659 0.9437; 0.8504 0.4071 0.9373; 0.6659 0.4788 0.2203; 0.8533 0.7583 0.1866; 0.6697 0.6686 0.4366; 0.8345 0.9164 0.4422; 0.6849 0.5112 0.6864; 0.8357 0.7530 0.6942; 0.6677 0.6887 0.9563; 0.8372 0.9234 0.9406"}}, "run_times": ["one phase's search with PET-MAD, and its r²SCAN+rVV10 relaxations in our DFT code, 2 runs (95 atoms): 582 to 1,042 s each on 4 vCPUs (AMD EPYC).", "one phase's search with PET-MAD, and its r²SCAN+rVV10 relaxations in our DFT code, 4 runs (95 atoms): 284 to 523 s each on 8 vCPUs (AMD EPYC).", "one route's r²SCAN+rVV10 relaxations and elastic bands in our DFT code, with starts and steps from PET-MAD (95 atoms): 447 s on 8 vCPUs (AMD EPYC).", "r²SCAN+rVV10 single points in our DFT code, with a search for lower electronic states and Bader charges (95 atoms): 329 s on 16 vCPUs (AMD EPYC).", "the phases, bands and saddle relaxed again in r²SCAN, in our DFT code, with steps from PET-MAD (95 atoms): 547 s on 8 vCPUs (AMD EPYC).", "r²SCAN single points in our DFT code, with a search for lower electronic states (95 atoms): 96 s on 16 vCPUs (AMD EPYC).", "the phases, bands and saddle relaxed again in PBEsol, in our DFT code, with steps from PET-MAD (95 atoms): 421 s on 8 vCPUs (AMD EPYC).", "PBEsol single points in our DFT code, with a search for lower electronic states (95 atoms): 32 s on 16 vCPUs (AMD EPYC).", "the phases, bands and saddle relaxed again in LDA, in our DFT code, with steps from PET-MAD (95 atoms): 461 s on 8 vCPUs (AMD EPYC).", "LDA single points in our DFT code, with a search for lower electronic states (95 atoms): 34 s on 16 vCPUs (AMD EPYC).", "HSE06 single points in our DFT code, with a search for lower electronic states (95 atoms): 38 s on one H200."]}